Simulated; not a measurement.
{"formula": "LiV3O6", "space_group": "P1", "property": "altermagnetism and spin splitting", "method": {"name": "r²SCAN+U (U = 1 eV on V)", "program": "dft", "known_error": "Its classing of a given order agreed with a second analysis for all 137 antiferromagnets in our tests, so it is as sure as the calculated order and structure."}, "notes": ["These values belong to the calculated collinear order, which may well not be the real one, and another order would have others.", "In the calculated order, spins are parallel out to 2.78 Å, and opposed in all of the V1–V2 pairs at 2.81 Å and in none at 2.94 Å. An element's sites are numbered as they come in the structure. The real crystal's pattern can be another.", "The remaining notes are on the crystal's structure and ground state.", "The crystal lies 32 meV per atom above another structure of this formula, one built by analogy with a form of LiMn₃O₆, in space group Cm.", "In our tests on oxides, the gap in r²SCAN with a U missed measured ones by 0.5 eV on average, and was about as often too wide as too narrow.", "r²SCAN+U can choose the wrong magnetic order, or give one to a crystal that really has none."], "values": {"is_altermagnet": false, "largest_spin_moment_within_a_sphere_μB": 1.44}, "structure": {"cell": {"a": 4.887, "b": 4.988, "c": 5.343, "alpha": 62.95, "beta": 89.78, "gamma": 61.27}, "sites": [["Li", "1a", 0, 0, 0], ["V", "1a", 0.2112, 0.5558, 0.6401], ["V", "1a", 0.5051, 0.9909, 0.5343], ["V", "1a", 0.6968, 0.5792, 0.1404], ["O", "1a", 0.1119, 0.4325, 0.3571], ["O", "1a", 0.3364, 0.7432, 0.8326], ["O", "1a", 0.4158, 0.7605, 0.3537], ["O", "1a", 0.5799, 0.091, 0.8367], ["O", "1a", 0.7884, 0.0717, 0.3614], ["O", "1a", 0.9334, 0.4899, 0.8344]], "relaxed_in": "r²SCAN+U (U = 1 eV on V)", "starting_structure": "a calculated one from the Materials Project"}, "ground_state": {"method": "r²SCAN+U", "program": "dft", "energy_above_hull_meV_per_atom": 32, "magnetic_order": "antiferromagnetic", "kind_of_order_is_decided_in_this_method": false}, "notes_on_the_results": {"notes": ["It isn't an altermagnet, since a translation takes one spin's atoms to the other's, which makes the two spins' bands the same at every k-point. None of the orders that were searched is one."]}}